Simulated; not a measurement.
{"title": "Diffusion of Bi through W₂C, by W vacancies", "series": ["Bi in conducting carbides, on a metal's site", "Guests in W₂C, on the W site"], "method": "Plane-wave PAW DFT in our DFT code, in a neutral periodic cell of the ideal crystal, of fixed size, at 0 K, with no zero-point energy or spin–orbit coupling. The learned potential PET-OMat-S 1.0 proposed starting structures, and gives none of the values. r²SCAN relaxed them with quicker settings: a 2×2×2 k-mesh, a smearing of 0.2 eV, coarser grids, larger cores for a host's late metals, and plane waves that fade out around 390 eV. r²SCAN's energies are single points at those structures, on a 6×6×6 mesh (interpolated from a coarser one) with that cutoff at 390 eV and a search for lower electronic and magnetic states, and are extrapolated from a smearing of 0.1 eV to none. PBEsol, RPBE and optB86b-vdW gave single points on the coarse mesh, with spin only where r²SCAN has moments and with those structures stretched to each one's own lattice, and take r²SCAN's correction for the mesh.", "search": "The potential found 36 forms and tried 139 paths between them. r²SCAN then made 37 relaxations, screened the saddles that could matter by single points, and made 28 climbing-image elastic bands, from bent starts. No saddle's vibrations were calculated. The search allows one vacancy, within 5.3 Å of the guest, and at most one host atom on a wrong site, so it leaves out clusters of vacancies. This is diffusion through the perfect lattice, while in a real film grain boundaries are often much faster.", "definitions": "The migration barrier is the highest saddle of the lowest path found on which the guest can travel without end, over the defect's lowest form. The pair has to travel as a whole, so the vacancy must also get round the guest, or leave it and come back. A binding energy is positive where the two attract. The activation energies are the highest saddle over the lone guest on its site, with and without the cost of making the vacancy, and hold at low temperature while few guests are paired. But where a vacancy costs less than the binding energy, most guests on these sites are paired in equilibrium, so the one with equilibrium vacancies counts from the pair, and equals the migration barrier. Clusters aren't allowed for. A guest that prefers another sort of site has to pay that difference too. A removed host atom goes to a reservoir at either of two limits. Each is where the host meets that pure element (body-centred cubic W; diamond) or, if that comes first, where the other element's vacancies cost nothing. Each method has its own limits, which are named as in r²SCAN. These are outer bounds, which ignore antisites, the host's other compounds and any that the guest would form. A relaxation volume is by how much the defect would swell the crystal at a fixed shape (which the bulk modulus also assumes), and directions are on the conventional cell's three axes.", "known_errors": "Against measurements, the main method's activation energies with equilibrium vacancies, taken at a pure element's chemical potential or midway between the two and not at these records' narrower limits, were 51% off on average (2.25 eV, and at worst 101% too high, for Mo in MoSi₂) for 10 cases in TiC, ZrC, NbC, NiAl, MoSi₂, TiSi₂, CoSi₂ and TiN, and 9 were too high. That misses our mark for the values. The other functionals erred alike. The cell's size and the search's limits explain a part. The rest, which wasn't tested, is probably that real samples are off stoichiometry, and diffuse by clusters of defects or along boundaries. So diffusion in a real film may be many decades faster. The barrier wasn't checked apart from the other terms. In tests, a final mesh 1.6 times as dense moved 9 barriers by 0.01 eV on average (0.4% of their size, and 0.03 eV at most), and 21 vacancies' formation energies by 0.03 eV on average (1.4% of their size, and 0.13 eV at most). Cells of twice the size moved 14 barriers by 0.09 eV on average (3.0% of their size, and 0.39 eV at most), and 12 vacancies' formation energies by 0.07 eV on average (2.3% of their size, and 0.29 eV at most). VASP in our DFT code's place moved 7 barriers by 0.01 eV on average (0.3% of their size, and 0.02 eV at most), and 4 vacancies' formation energies by 0.01 eV on average (0.3% of their size, and 0.02 eV at most). The search can miss a lower path or form. Of 53 routes that a test searched again, twice as hard and with other potentials, 4 ended with a saddle or a resting form over 0.1 eV lower, and 2 with one that much higher, by up to 23% of the barrier. Binding energies are less sure in proportion. The denser mesh moved 7 of them by 0.03 eV on average (9% of their size, and 0.06 eV at most), and the larger cells moved 10 by 0.04 eV (10%, and 0.14 eV at most).", "doubts": ["Some of these results are doubtful; see the notes after them."], "host": {"name": "W₂C", "structure": "ε-Fe₂N type, a hexagonal metal with half its octahedral holes filled", "space_group": "P-31m (162)", "r²SCAN lattice constants, Å": [5.226, 5.226, 4.745], "r²SCAN bulk modulus, GPa": 352, "supercell": "108 sites, at least 11.48 Å from their images", "formation energy, eV per atom": {"r²SCAN": -0.03, "PBEsol": -0.08, "RPBE": -0.05, "optB86b-vdW": -0.07}, "r²SCAN mean Bader charges, e": {"W": 0.89, "C": -1.78}, "r²SCAN chemical potentials, in eV from the pure elements'": {"W-rich": {"W": 0.0, "C": -0.08}, "C-rich": {"W": -0.04, "C": 0.0}}}, "values": {"migration barrier, eV": {"r²SCAN": 4.33, "PBEsol": 4.44, "RPBE": 4.14, "optB86b-vdW": 4.27}, "vacancy's formation energy, eV": {"against pure W": {"r²SCAN": 1.42, "PBEsol": 1.89, "RPBE": 1.39, "optB86b-vdW": 1.73}, "W-rich": {"r²SCAN": 1.42, "PBEsol": 1.87, "RPBE": 1.37, "optB86b-vdW": 1.7}, "C-rich": {"r²SCAN": 1.38, "PBEsol": 1.76, "RPBE": 1.31, "optB86b-vdW": 1.63}}, "activation energy with equilibrium vacancies, eV": {"W-rich": {"r²SCAN": 4.33, "PBEsol": 4.44, "RPBE": 4.14, "optB86b-vdW": 4.27}, "C-rich": {"r²SCAN": 4.33, "PBEsol": 4.44, "RPBE": 4.14, "optB86b-vdW": 4.27}}, "binding energy of the lowest pair, eV": {"r²SCAN": 2.47, "PBEsol": 2.36, "RPBE": 2.16, "optB86b-vdW": 2.33}, "activation energy at a fixed concentration of vacancies, eV": {"r²SCAN": 1.86, "PBEsol": 2.09, "RPBE": 1.98, "optB86b-vdW": 1.94}, "r²SCAN binding energy of a pair 5.17 Å apart, partly with the quicker settings, eV": -0.01, "the path's highest hop that moves the guest": {"in which": "an atom of W moves 3.01 Å and the guest moves 1.31 Å", "its top over the lowest pair, eV": {"r²SCAN": 4.33, "PBEsol": 4.35, "RPBE": 4.14, "optB86b-vdW": 4.23}}, "directions": "That barrier is for travel within the (0 0 1) plane or any equivalent. A vacancy that goes further than 5.3 Å from the guest wasn't tried, and might open more directions at that barrier.", "migration barrier in all three dimensions (an upper bound), eV": {"r²SCAN": 5.05, "PBEsol": 4.97, "RPBE": 4.8, "optB86b-vdW": 4.89}, "agreement": "r²SCAN, PBEsol, RPBE and optB86b-vdW put the migration barrier from 4.14 to 4.44 eV, a spread of 7% of r²SCAN's value."}, "rates": {"about": "Each is log₁₀ of a rate in s⁻¹, as ν exp(−E/kT) with that functional's energy. ν is 3 THz, the frequency in a sine-shaped well of the limiting hop's r²SCAN height, length and mass. That leaves out the entropy and the number of equivalent hops, which can add two or more decades, and an error of 0.1 eV is 0.75 decades at 400 °C.", "one pair's passages over the highest saddle": {"100 °C": {"r²SCAN": -46.0, "PBEsol": -47.5, "RPBE": -43.5, "optB86b-vdW": -45.2}, "400 °C": {"r²SCAN": -20.0, "PBEsol": -20.8, "RPBE": -18.6, "optB86b-vdW": -19.5}, "800 °C": {"r²SCAN": -7.9, "PBEsol": -8.4, "RPBE": -7.0, "optB86b-vdW": -7.6}}}, "the lowest form, in r²SCAN": {"form": "The guest lies off the sites, 1.14 Å from the nearest. Empty or shared sites: W (1.1 Å from the guest), C (1.5 Å from the guest), W (1.8 Å from the guest). An atom of C (2.9 Å from the guest) lies off the sites, 2.04 Å from an atom of W.", "guest's nearest atoms' distances, Å": {"C": [2.66, 2.85, 3.06, 3.16], "W": [2.72, 2.74, 2.84, 2.86, 3.12, 3.31, 3.35]}, "guest's Bader charge, e": 0.23, "guest's Bader volume, Å³": 21.7, "guest's moment, μB": 0.0, "relaxation volume, Å³": 3.3, "atoms around the guest (x y z from it, Å)": "C 1.31 0.97 2.11; W -2.36 1.04 0.86; W -0.48 -2.24 -1.51; W 0.49 2.60 1.02; C -1.25 -0.55 -2.50; W 2.32 -0.58 -1.56; C 1.30 0.93 -2.61; W -2.20 -2.07 0.79; C 1.28 -2.06 2.03; W 3.02 0.99 0.90; W -2.98 -0.57 -1.43; C -1.32 2.42 2.09"}, "the highest saddle, in r²SCAN": {"on a hop in which": "an atom of W moves 3.01 Å and the guest moves 1.31 Å", "guest's nearest atoms' distances, Å": {"C": [2.63, 2.67, 2.7, 2.9, 2.92, 2.93], "W": [2.69, 2.7, 2.71, 2.72, 2.8, 3.27, 3.29]}, "guest's Bader charge, e": 0.4, "guest's Bader volume, Å³": 18.2, "guest's moment, μB": 0.0, "relaxation volume, Å³": 7.5, "atoms around the guest (x y z from it, Å)": "C 1.31 2.27 -0.22; C -1.41 0.61 2.19; W 2.19 0.72 -1.38; C 1.26 -0.89 2.22; W -0.46 2.28 -1.38; W 0.36 -2.47 1.05; W -2.33 -0.97 1.01; W -1.59 -1.46 -1.78; C -1.37 0.59 -2.48; C 1.24 -0.85 -2.50; C -1.46 -2.54 -0.08; W -2.27 2.13 1.03; W 2.99 -0.91 1.03; W 2.17 -2.35 -1.38; W -0.51 -0.87 3.35"}, "path": {"about": "Energies here are r²SCAN's with the quicker settings, over form A, which is the lowest with the final ones. These hops can be repeated without end, and each round advances the guest by 2.61 Å along [0 1 0] on average.", "forms": {"A": {"energy, eV": 0.0, "form": "The guest lies off the sites, 1.14 Å from the nearest. Empty or shared sites: W (1.1 Å from the guest), C (1.5 Å from the guest), W (1.8 Å from the guest). An atom of C (2.9 Å from the guest) lies off the sites, 2.04 Å from an atom of W."}, "B": {"energy, eV": 1.1, "form": "The guest lies off the sites, 1.52 Å from the nearest. Empty sites: W (1.5 Å from the guest), W (1.5 Å from the guest)."}, "C": {"energy, eV": 2.07, "form": "The guest is on a site of W, 0.44 Å from its centre. Empty or shared sites: C (1.7 Å from the guest), W (5.0 Å from the guest). An atom of C (3.4 Å from the guest) lies off the sites, 2.05 Å from an atom of W."}, "D": {"energy, eV": 2.48, "form": "The guest is on a site of W, 0.18 Å from its centre. Empty site: W (5.1 Å from the guest)."}, "E": {"energy, eV": 2.1, "form": "The guest is on a site of W, 0.41 Å from its centre. Empty site: W (2.7 Å from the guest)."}, "F": {"energy, eV": 2.04, "form": "The guest lies off the sites, 1.39 Å from the nearest. Empty sites: W (1.4 Å from the guest), W (1.8 Å from the guest)."}, "G": {"energy, eV": 2.6, "form": "The guest is on a site of W, 0.17 Å from its centre. Empty site: W (5.1 Å from the guest)."}, "H": {"energy, eV": 0.71, "form": "The guest lies off the sites, 1.46 Å from the nearest. Empty sites: W (1.5 Å from the guest), W (1.5 Å from the guest)."}}, "hops": [{"from": "A", "to": "B", "in which": "an atom of C moves 2.24 Å", "top, eV": 2.21}, {"from": "B", "to": "A", "in which": "an atom of C moves 2.24 Å", "top, eV": 2.21}, {"from": "A", "to": "C", "in which": "an atom of W moves 2.81 Å", "top, eV": 3.42}, {"from": "C", "to": "D", "in which": "an atom of C moves 2.03 Å", "top, eV": 3.33}, {"from": "D", "to": "E", "in which": "an atom of W moves 2.82 Å", "top, eV": 4.22}, {"from": "E", "to": "F", "in which": "the guest moves 1.4 Å", "top, eV": 2.22}, {"from": "F", "to": "G", "in which": "an atom of W moves 2.79 Å and the guest moves 1.31 Å", "top, eV": 4.33}, {"from": "G", "to": "H", "in which": "an atom of W moves 3.01 Å and the guest moves 1.31 Å", "top, eV": 4.37}, {"from": "H", "to": "G", "in which": "an atom of W moves 3.01 Å and the guest moves 1.31 Å", "top, eV": 4.37}, {"from": "G", "to": "F", "in which": "an atom of W moves 2.79 Å and the guest moves 1.31 Å", "top, eV": 4.33}, {"from": "F", "to": "E", "in which": "the guest moves 1.4 Å", "top, eV": 2.22}, {"from": "E", "to": "D", "in which": "an atom of W moves 2.82 Å", "top, eV": 4.22}, {"from": "D", "to": "C", "in which": "an atom of C moves 2.03 Å", "top, eV": 3.33}, {"from": "C", "to": "A", "in which": "an atom of W moves 2.81 Å", "top, eV": 3.42}]}, "notes_on_the_results": {"doubts": ["The host's atoms are arranged otherwise in the lowest pair than round the lone vacancy. The other methods take r²SCAN's choice for each, which may itself make their binding energies differ."]}, "run_times": ["r²SCAN relaxation of the perfect supercell, in our DFT code (108 atoms): 67 s on 16 vCPUs (AMD EPYC).", "r²SCAN single points at the full cutoff, on the fine mesh with a search for lower electronic states, and on the coarse mesh, in our DFT code, 2 runs (107 to 108 atoms): 390 to 398 s each on 32 vCPUs (AMD EPYC, Intel Xeon).", "single points in PBEsol, RPBE, optB86b-vdW, in our DFT code, 2 runs (107 to 108 atoms): 149 to 164 s each on 8 vCPUs (AMD EPYC).", "relaxations of a reference crystal or molecule in each functional, in our DFT code, 8 runs (1 to 9 atoms): 4 to 70 s each on 8 vCPUs (AMD EPYC, Intel Xeon 6975P-C).", "a search for forms and paths with the learned potential PET-OMat-S 1.0, which only proposes structures (107 atoms): 2,513 s on 8 vCPUs (AMD EPYC).", "a stretch of the search for the lowest path, which is many r²SCAN relaxations and elastic bands, in our DFT code (107 atoms): 632 s on one H100.", "r²SCAN single points at the full cutoff, on the fine mesh with a search for lower electronic states, and on the coarse mesh, in our DFT code, 7 runs (107 to 108 atoms): 27 to 39 s each on one H100.", "single points in PBEsol, RPBE, optB86b-vdW, in our DFT code, 2 runs (107 to 108 atoms): 10 to 29 s each on one H100.", "a search for single sites' forms with the learned potential PET-OMat-S 1.0, which only proposes structures, 2 runs (107 to 108 atoms): 62 to 412 s each on 4 vCPUs (AMD EPYC, Intel Xeon).", "r²SCAN relaxations of one site, in our DFT code, 2 runs (107 to 108 atoms): 112 to 577 s each on 8 vCPUs (AMD EPYC, AMD EPYC 9755)."]}